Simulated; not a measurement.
{"formula": "C13H18N2O", "space_group": "P2_1", "property": "effective masses", "method": {"name": "r²SCAN+rVV10 without spin–orbit coupling or phonons, as the bare bands' conductivity masses, averaged over each edge's carriers at 300 K", "program": "The DFT code and BoltzTraP2 26.3.1"}, "notes": ["A carrier's mass is the harmonic mean over directions.", "The distance to the next band is the least at one k-point, among the states within 0.1 eV of the edge.", "A density-of-states mass gives the effective density of states at 300 K, and can lie under the conductivity mass where a band isn't parabolic.", "Values are capped at 50 mₑ. A heavier mass is only rough, and the interpolation's noise can make it far too light.", "Coordinates of k are in the reciprocal axes of the conventional cell.", "The remaining notes are on the crystal's structure and ground state.", "In a crystal of molecules, the gap in r²SCAN+rVV10 was typically 35 to 45% narrower than by G₀W₀ in our tests."], "structure": {"cell": {"a": 6.697, "b": 7.849, "c": 11.344, "beta": 103.83}, "sites": [["C", "2a", 0.0223, 0.0052, 0.1944], ["C", "2a", 0.0539, 0.7152, 0.6591], ["C", "2a", 0.1291, 0.5, 0.0313], ["C", "2a", 0.132, 0.4399, 0.916], ["C", "2a", 0.154, 0.2645, 0.4237], ["C", "2a", 0.2006, 0.8729, 0.2288], ["C", "2a", 0.214, 0.1676, 0.5449], ["C", "2a", 0.2672, 0.437, 0.1338], ["C", "2a", 0.2745, 0.314, 0.9056], ["C", "2a", 0.3578, 0.9344, 0.3384], ["C", "2a", 0.3731, 0.0279, 0.5458], ["C", "2a", 0.4089, 0.3122, 0.1226], ["C", "2a", 0.4119, 0.2505, 0.008], ["H", "2a", 0.0183, 0.5972, 0.0402], ["H", "2a", 0.0891, 0.1232, 0.1691], ["H", "2a", 0.0897, 0.8066, 0.7353], ["H", "2a", 0.0762, 0.1106, 0.5651], ["H", "2a", 0.1471, 0.4008, 0.443], ["H", "2a", 0.1337, 0.7518, 0.2478], ["H", "2a", 0.2211, 0.5067, 0.7232], ["H", "2a", 0.1732, 0.7292, 0.6087], ["H", "2a", 0.1448, 0.8905, 0.4276], ["H", "2a", 0.276, 0.2511, 0.375], ["H", "2a", 0.2727, 0.8561, 0.1529], ["H", "2a", 0.2634, 0.4849, 0.2229], ["H", "2a", 0.2764, 0.257, 0.618], ["H", "2a", 0.2783, 0.2641, 0.8169], ["H", "2a", 0.4031, 0.9562, 0.6308], ["H", "2a", 0.5177, 0.0827, 0.5354], ["H", "2a", 0.5126, 0.2592, 0.2024], ["H", "2a", 0.5202, 0.1518, 0.9985], ["O", "2a", 0.4806, 0.5049, 0.6682], ["N", "2a", 0.0701, 0.5392, 0.7031], ["N", "2a", 0.2988, 0.9134, 0.4438]], "relaxed_in": "r²SCAN+rVV10", "starting_structure": "a measured one from the Crystallography Open Database"}, "values": {"electron_mass_mₑ": 3.7, "electron_masses_by_direction_mₑ": {"along b": 2.1, "at 3° from the normal to the bc plane": 3.8, "at 3° from c": 12}, "electron_density_of_states_mass_mₑ": 3.4, "effective_density_of_conduction_states_at_300_K_per_cm3": 1.6e+20, "conduction_bottom_at": "zone-boundary point k = (0, 0, 0.5)", "distance_to_the_next_conduction_band_eV": 0.18, "hole_mass_mₑ": 46, "hole_masses_by_direction_mₑ": {"at 6° from the normal to the ab plane": 28, "along b": 40, "at 6° from a": "over 50"}, "hole_density_of_states_mass_mₑ": 16, "effective_density_of_valence_states_at_300_K_per_cm3": 1.5e+21, "valence_top_at": "zone-boundary point k = (0, 0, 0.5)", "distance_to_the_next_valence_band_eV": 0.0}, "ground_state": {"method": "r²SCAN+rVV10", "program": "dft", "energy_above_hull_meV_per_atom": 133, "magnetic_order": "none"}, "notes_on_the_results": {"notes": ["Holes, whose edge lies at the zone-boundary point k = (0, 0, 0.5): 28.1 mₑ at 6° from the normal to the ab plane, 40.1 along b and 230 at 6° from a, with a harmonic mean of 46.2. Their density-of-states mass, with all bands and valleys, is 15.6 mₑ. At the edge's own wavevector, the next band lies 0.07 eV lower. Among the states within 0.1 eV of the edge, that vertical distance falls to zero.", "The remaining notes are on the crystal's structure and ground state.", "Its volume ends 8% smaller than in the measured structure from which it began. The calculation leaves out thermal and zero-point expansion."], "on_the_method": {"known_error": "We have no test on crystals of molecules or on bands as narrow as its electrons' and holes', whose masses depend strongly on the functional, and whose real carriers often hop as small polarons."}}, "run_times": {"this_property": ["r²SCAN+rVV10 single point with band energies, 5 runs (68 atoms, 24 k-points): from 17 s (bands at 32 k-points) to 2.3 min (bands at 320 k-points) on 16 vCPUs, summing to 5.4 min.", "BoltzTraP2, band interpolation and Boltzmann transport (68 atoms, 6 bands, 266 irreducible k-points): 3 s on 4 vCPUs (Intel Xeon).", "Together these used 87 vCPU-minutes."]}}